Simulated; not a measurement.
{"formula": "Cr(SO4)F", "space_group": "C2/c", "property": "surface energy and band edges", "of": {"face": "(1 0 -1)", "termination": "O, with CrSO2F at 1.17 Å beneath it as cut"}, "method": {"name": "r²SCAN+U (U = 1 eV on Cr) on a slab, with HSE06 for the band edges that are marked so", "program": "dft", "known_error": "Magnets with a gap are untested, and on ten faces of other crystals ionisation energies were on average 0.8 eV too low in r²SCAN and 0.4 eV off in HSE06, and up to 1.7 and 1.1 too low. No slab in those tests had a U."}, "notes": ["The slab was started in the crystal's magnetic order, and no other was tried at the face.", "The band edges are the crystal's own, and leave out the face's states in the gap.", "The moments are sizes, for each element's outermost atoms, however deep those lie. Each is within a sphere whose radius is about 0.4 of its atom's shortest bond, so a change in that bond at the face changes the value by that alone.", "The cut breaks 7.8 Cr–O (1.97 Å) bonds per nm², for the two new faces together.", "With a U, the d or f electrons at a face may have several states, and no other was sought.", "The slab is bare and stoichiometric. A learned potential (PET-OMat) chose its cut and starting positions, from which r²SCAN+U relaxed it, with its middle held. A reconstruction may have been missed.", "The remaining notes are on the crystal's structure and ground state.", "In our tests on oxides, the gap in r²SCAN with a U missed measured ones by 0.5 eV on average, and was about as often too wide as too narrow.", "r²SCAN+U can choose the wrong magnetic order, or give one to a crystal that really has none."], "caution": "Some of these results are doubtful; see the notes after them.", "structure": {"cell": {"a": 7.241, "b": 7.049, "c": 7.232, "beta": 119.74}, "sites": [["Cr", "4c", 0.25, 0.25, 0], ["S", "4e", 0, 0.1339, 0.25], ["O", "8f", 0.0982, 0.2609, 0.1619], ["O", "8f", 0.1642, 0.0163, 0.4221], ["F", "4e", 0, 0.6636, 0.25]], "relaxed_in": "r²SCAN+U (U = 1 eV on Cr)", "starting_structure": "a calculated one, made by putting other elements into a structure from the Materials Project or the Crystallography Open Database and relaxing it with the learned potential PET-OMat", "slab": {"atoms": 84, "thickness_A": 18.8, "surface_cell": {"a": 7.05, "b": 7.26, "gamma": 90.0}}}, "values": {"surface_energy_J_per_m2": 0.86, "ionisation_energy_eV": 8.2, "electron_affinity_eV": 5.09, "ionisation_energy_hse06_eV": 9.28, "electron_affinity_hse06_eV": 4.57, "gap_at_face_eV": 2.24, "filled_surface_states_above_valence_top_eV": 0.35, "empty_surface_states_below_conduction_bottom_eV": 0.52, "tensile_surface_stress_averaged_over_directions_N_per_m": 0.3, "outer_atoms_move_out_from_slab_middle_A": {"O": 0.09}, "moment_within_spheres_of_topmost_atoms_μB": {"Cr": 2.35}, "their_moment_within_spheres_in_the_crystal_μB": {"Cr": 2.39}}, "ground_state": {"method": "r²SCAN+U", "program": "dft", "energy_above_hull_meV_per_atom": 0, "magnetic_order": "antiferromagnetic"}, "notes_on_the_results": {"notes": ["The surface stress isn't converged with thickness: a thinner slab gives 0.6 N/m.", "The remaining notes are on the crystal's structure and ground state.", "In rougher runs, whose k-points may differ, another magnetic order lies only 2.3 meV per Cr above the one that is given, and has a gap in r²SCAN+U that is about 0.4 eV narrower."]}, "run_times": {"this_property": ["The learned potential PET-OMat, first guess at the structure, which DFT may not use (14 atoms): 9 s on 4 vCPUs (AMD EPYC).", "The learned potential PET-OMat, screening and relaxations of candidate slabs, 4 runs: from 2.4 min (at most 96 atoms, 1 face) to 12 min (at most 96 atoms, 12 faces) on 16 vCPUs (AMD EPYC), summing to 22 min.", "r²SCAN+U relaxation in a fixed cell, 6 runs (spin-polarised, cell with vacuum): from 33 s (42 atoms, 12 k-points, 7 steps) to 2.4 min (70 atoms, 12 k-points, 6 steps) on 16 vCPUs, summing to 7.9 min.", "r²SCAN+U single point, 12 runs (spin-polarised): from 7 s (14 atoms, 72 k-points) to 1.9 min (70 atoms, 12 k-points, cell with vacuum) on 16 vCPUs, summing to 8.5 min.", "r²SCAN+U single point with band energies, 3 runs (spin-polarised, cell with vacuum): from 95 s (84 atoms, 9 k-points, bands at 20 k-points) to 3.2 min (70 atoms, 12 k-points, bands at 29 k-points) on 16 vCPUs (Intel Xeon), summing to 6.9 min.", "r²SCAN+U single point with band energies (14 atoms, 45 k-points, bands at 1 k-point, spin-polarised): 14 s on 4 vCPUs (Intel Xeon).", "HSE06 single point with band energies (14 atoms, 45 k-points, bands at 5 k-points, spin-polarised): 21 s on 16 vCPUs (AMD EPYC).", "HSE06 single point, 3 runs (spin-polarised, cell with vacuum): from 93 s (56 atoms, 4 k-points) to 4.0 min (42 atoms, 6 k-points) on 16 vCPUs, summing to 8.2 min.", "Together these used 14 vCPU-hours.", "These runs were for 3 cuts of its faces together."]}}